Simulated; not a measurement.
{"formula": "Nb3SnH2", "space_group": "Ama2", "property": "orbital make-up of the electronic states", "method": {"name": "r²SCAN, with Löwdin's projections of the states", "program": "our DFT code", "known_error": "In our tests on 61 crystals, our DFT code and VASP agreed within 0.05 eV on a centre and 1 point on a share nine times in ten, but another choice of orbitals often changes a share by 10 to 60% of itself, and typically moves a centre by 0.1 eV, or by 0.3 for an early metal's d and 0.7 for a metal's p."}, "notes": ["Our DFT code projects the states on free atoms' orbitals, made orthogonal by Löwdin's method, and our own script averages over energy, so counts and shares are approximate.", "A shell's centre is the mean energy of the middle 80% of its filled states, over all its element's atoms, and its marks are the means around their 10% and 90% points. Its count includes its share of the bonds, so a formally empty shell has one too.", "Energies are from the Fermi level, and states are counted down to −12 eV, or −17 for Nb 4d, Sn 5s and Sn 5p. A shell may have gaps between its marks, so its centre is a mean and needn't be a level. Weight in a distant band can pull a mark far out, and the centre too.", "Densities of states are of both spins, and are converged to about 5%, except beside narrow peaks and in dips. Those at the Fermi level are averaged over about 0.1 eV, so beside a steep edge they take in its tail.", "The rest of the states lies in shells that aren't named, such as most elements' outer s, or in no orbital, as between the atoms. Most metals' empty p shells aren't projected on, so their neighbours' counts and shares take in part of that weight.", "These states are calculated without spin–orbit coupling, which would split Sn 5p."], "values": {"filled_shells": {"Nb 4d": {"electrons_per_atom": 4.4, "centre_eV": -2.67, "lower_mark_eV": -6.9, "upper_mark_eV": -0.8}, "Sn 5s": {"electrons_per_atom": 1.2, "centre_eV": -8.63, "lower_mark_eV": -9.8, "upper_mark_eV": -6.8}, "Sn 5p": {"electrons_per_atom": 2.8, "centre_eV": -3.57, "lower_mark_eV": -5.5, "upper_mark_eV": -1.9}, "H 1s": {"electrons_per_atom": 1.0, "centre_eV": -7.46, "lower_mark_eV": -8.8, "upper_mark_eV": -4.6}}, "states_at_the_fermi_level_per_eV_per_atom": 0.32, "mean_states_per_eV_per_atom_in_ranges_from_the_fermi_level": {"−1.5 to 0 eV": 0.5, "−0.3 to 0 eV": 0.3, "0 to 0.3 eV": 0.37, "0 to 1.5 eV": 0.5}, "shares_at_the_fermi_level_percent": {"Nb 4d": 90, "Sn 5p": 5, "H 1s": 1, "Sn 5s": 1, "the rest": 4}, "states_at_the_fermi_level_per_eV_per_atom_of_its_element": {"Nb 4d": 0.57, "Sn 5s": 0.01, "Sn 5p": 0.091, "H 1s": 0.007}}, "structure": {"cell": {"a": 5.432, "b": 7.676, "c": 7.656}, "sites": [["Nb", "4a", 0, 0, 0], ["Nb", "4b", 0.25, 0.1226, 0.3595], ["Nb", "4b", 0.25, 0.3704, 0.1144], ["Sn", "4b", 0.25, 0.2477, 0.742], ["H", "4a", 0, 0, 0.49], ["H", "4b", 0.25, 0.3753, 0.3682]], "relaxed_in": "r²SCAN", "starting_structure": "a calculated one from the Materials Project"}, "ground_state": {"method": "r²SCAN", "program": "our DFT code", "energy_above_hull_meV_per_atom": 10, "magnetic_order": "none"}, "notes_on_the_results": {"notes": ["Within 1.5 eV of the Fermi level the density of states, per eV and atom and averaged over about 0.1 eV, is highest (1.01) at −1.45 eV. It stays above half of that from −1.73 to −0.93 eV, which reaches beyond those 1.5 eV. Within 1.5 eV of the Fermi level it is lowest (0.20) at −0.55 eV.", "The remaining notes are on the crystal's structure and ground state.", "The crystal lies 10 meV per atom above another structure of this formula, one from our own calculations in space group P4_2/mmc."]}, "run_times": {"this_property": ["Our DFT code, r²SCAN single point with density of states (12 atoms, 7×7×7 k-mesh, 12×12×12 k-mesh for the density of states): 51 s on 16 vCPUs (Intel Xeon)."]}}